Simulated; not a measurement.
{"formula": "CrFe2GaN", "space_group": "C2/m", "property": "altermagnetism and spin splitting", "method": {"name": "r²SCAN", "program": "dft", "known_error": "Its classing of a given order agreed with a second analysis for all 137 antiferromagnets in our tests, so it is as sure as the calculated order and structure."}, "notes": ["The remaining notes are on the crystal's structure and ground state.", "r²SCAN can give a metal moments that are too large, or that the real one lacks, and can choose the wrong order."], "values": {"is_altermagnet": false, "largest_spin_moment_within_a_sphere_μB": 2.4}, "structure": {"cell": {"a": 5.575, "b": 5.281, "c": 3.946, "beta": 91.73}, "sites": [["Cr", "2a", 0, 0, 0], ["Fe", "4f", 0.25, 0.25, 0.5], ["Ga", "2b", 0, 0.5, 0], ["N", "2c", 0, 0, 0.5]], "relaxed_in": "r²SCAN", "starting_structure": "a calculated one from the Alexandria database"}, "ground_state": {"method": "r²SCAN", "program": "dft", "energy_above_hull_meV_per_atom": 257, "magnetic_order": "antiferromagnetic"}, "notes_on_the_results": {"notes": ["In the calculated order, spins are parallel out to 2.72 Å, and opposed in all of the Cr–Fe pairs at 2.78 Å and in all of the Fe–Fe pairs at 2.79 Å. The real crystal's pattern can be another.", "It isn't an altermagnet, since a translation takes one spin's atoms to the other's, which makes the two spins' bands the same at every k-point. None of the orders that were searched is one.", "The remaining notes are on the crystal's structure and ground state.", "The crystal's relaxation began in space group P4/mmm with 5 atoms in the primitive cell, and didn't keep that symmetry."]}}